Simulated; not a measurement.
{"formula": "Ni4Ir2GaSi", "space_group": "P-4m2", "property": "Bader charges", "method": {"name": "r²SCAN, with Bader's analysis of the density", "program": "our DFT code", "known_error": "In our tests on over 100 crystals, our DFT code's and VASP's mean charges of an element differed by 0.01 e in the median, and by about 0.3 e at most, in perchlorates, where our DFT code's match a calculation with all the electrons."}, "notes": ["Sites are numbered by element in the order of the structure's list, and are given only where an element's atoms differ by 0.05 e or more.", "A Bader charge is not an oxidation state: in a salt it's usually smaller, and in an alloy it also counts how the atoms share the space.", "Our own script averages the atoms' charges, and gives any maximum of the density on a bond between two like atoms of a non-metal or metalloid to those atoms.", "Electrons between the atoms, as in an electride, count as an atom's unless the density has a maximum there.", "The values leave out spin–orbit coupling.", "The remaining notes are on the crystal's structure and ground state.", "r²SCAN can give a metal moments that are too large, or that the real one lacks, and can choose the wrong order."], "caution": "The crystal's structure or ground state is in some doubt; see the notes after the results.", "structure": {"cell": {"a": 3.778, "c": 6.749}, "sites": [["Ni", "1a", 0, 0, 0], ["Ni", "1c", 0.5, 0.5, 0.5], ["Ni", "2g", 0, 0.5, 0.2603], ["Ir", "2g", 0, 0.5, 0.736], ["Ga", "1b", 0.5, 0.5, 0], ["Si", "1d", 0, 0, 0.5]], "relaxed_in": "r²SCAN", "starting_structure": "a calculated one from the Open Quantum Materials Database"}, "values": {"mean_charges_e": {"Ni": 0.12, "Ir": -1.06, "Ga": 0.63, "Si": 1.03}, "charges_of_unlike_sites_e": {"Ni1": 0.13, "Ni2": 0.24, "Ni3": 0.05}, "mean_basin_volumes_Å3": {"Ni": 10.3, "Ir": 17.6, "Ga": 10.8, "Si": 9.1}}, "ground_state": {"method": "r²SCAN", "program": "our DFT code", "energy_above_hull_meV_per_atom": 45, "magnetic_order": "ferromagnetic"}, "notes_on_the_results": {"notes": ["The remaining notes are on the crystal's structure and ground state.", "The crystal's relaxation moved far from the starting structure."]}, "run_times": {"this_property": ["Our DFT code, r²SCAN single point with Bader charges (8 atoms, 1,024 k-points, spin-polarised): 2.5 min on 4 vCPUs (AMD EPYC)."]}}